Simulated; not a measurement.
{"formula": "MgSnAs2", "space_group": "I-42d", "property": "point defect", "of": {"defect": "As on Sn's site"}, "method": {"name": "r²SCAN+rVV10 supercell at one k-point, searched from several starting structures in PBEsol, corrected for its size, and set against HSE06's band edges", "program": "VASP 6.6.1, with our DFT code for the band edges and the permittivity, and pydefect 0.10.1 for the correction", "known_error": "This sort of defect wasn't checked systematically, but donors' levels deeper than 0.1 eV were 0.4 eV from measured ones on average, and anion vacancies' 0.6 eV; formation energies were 0.5 eV off for Schottky and Frenkel pairs, nearly all in halides, and a like calculation of neutral oxygen vacancies was 0.8 eV off."}, "notes": ["Charges from +1 to −1 were calculated, in a supercell of 48 atoms whose images lie 11.3 Å apart. There, at one mean-value k-point, away from Γ, VASP relaxed eight defect structures with PBEsol, and then, with r²SCAN+rVV10, the best at each charge that the defect held. A relaxation stops, often at its first step in the second functional, once it is predicted to gain under 4 meV more in the first or 8 meV in the second, and that gain is counted. One that runs out of steps may have up to 50 meV left. The size correction (after Kumagai and Oba) uses a static permittivity of 11.7 to 12.5 by axis."], "caution": "Some of these results are doubtful; see the notes after them.", "structure": {"cell": {"a": 6.072, "c": 11.871}, "sites": [["Mg", "4a", 0, 0, 0], ["Sn", "4b", 0, 0, 0.5], ["As", "8d", 0.2499, 0.25, 0.125]], "relaxed_in": "r²SCAN+rVV10", "starting_structure": "a calculated one from the Materials Project"}, "values": {"host_band_gap_eV": 1.3, "stable_charges": [1, 0, -1], "transition_levels": [{"charges": "+1/0", "above_valence_band_eV": 0.87, "below_conduction_band_eV": 0.43}, {"charges": "0/-1", "above_valence_band_eV": 1.29, "below_conduction_band_eV": 0.01}], "formation_energy_with_fermi_level_at_valence_band_top_eV": {"+1": 0.45, "0": 1.31, "-1": 2.6}, "formation_energy_with_fermi_level_in_mid_gap_eV": 1.09, "growth_for_these_energies": {"favours_the_defect": "most", "chemical_potentials_from_elements_at_0_K_eV": {"As": -0.06, "Sn": -0.22}, "in_equilibrium_with": ["solid Mg₃As₂ from the Materials Project", "solid MgAs₄ from the Materials Project"]}, "opposite_growth": {"chemical_potentials_from_elements_at_0_K_eV": {"As": -0.23, "Sn": 0.0}, "in_equilibrium_with": ["elemental Sn", "solid Mg₃As₂ from the Materials Project"], "adds_to_formation_energy_eV": 0.39}, "unpaired_electrons": {"+1": 0, "0": 1, "-1": 0}, "capture_of_a_carrier": {"charge_before": 0, "captures": "hole", "zero_phonon_line_eV": 0.87, "relaxation_energy_eV": 0.17, "mean_phonon_energy_meV": 24, "huang_rhys_factor": 7.2, "classical_barrier_to_nonradiative_capture_eV": 0.69, "emission_peak_if_radiative_eV": 0.69, "emission_width_at_300_K_eV": 0.23}}, "ground_state": {"method": "r²SCAN+rVV10", "program": "our DFT code", "energy_above_hull_meV_per_atom": 0, "magnetic_order": "none"}, "notes_on_the_results": {"notes": ["Aligned by the mean electrostatic potential, HSE06's valence-band top lies 0.18 eV below r²SCAN+rVV10's, and its conduction-band bottom 0.12 eV above r²SCAN+rVV10's, whose gap is 1.00 eV with the supercell's settings. These values leave out spin–orbit coupling, which narrows the ground state's gap by 0.07 eV. Unless it is said below, a deep level stays put while those edges move, so its depth changes by that edge's shift.", "At a charge of +1, it has 4 As at 2.46 Å, where Sn had 4 As at 2.61 Å. At a charge of 0, with one unpaired electron and 78% of the atoms' spin on five As, it has 4 As at 2.53 Å, where Sn had 4 As at 2.61 Å. At a charge of −1, it has 4 As at 2.57 to 2.60 Å, where Sn had 4 As at 2.61 Å.", "At a charge of 0 the defect can capture a hole from the valence-band top, which frees 0.87 eV. The atoms then move, by 2.4 amu^½ Å in mass-weighted distance, and give 0.17 eV to phonons, so the emission peaks at 0.69 eV. Of that relaxation, 0.03 eV is the correction for the cell's size, mostly for the ions' polarisation beyond it. The motion and its forces are only those within the cell. By the forces that set off that motion, the phonons' mean energy is 24 meV, and so the Huang–Rhys factor is 7.2. That makes the band 0.15 eV wide at half its height in the cold, and 0.23 eV at 300 K. The two states' parabolas cross 0.69 eV up, which is the classical barrier to capture without light. Any error in HSE06's gap passes into these energies. Stiff modes rule the phonons' mean energy, so the Huang–Rhys factor is a lower bound. In our tests in GaN, this method's emission peaks were 0.15 to 0.9 eV too low.", "These further numbers aren't settled. At a charge of 0 the search for a trapped electron found one that is bound by 0.51 eV, but only 18% of it lies on its leading atom. The distortion that traps the electron costs 0.19 eV, so that its light would peak at 0.59 eV.", "The level (0/−1) lies inside r²SCAN's own conduction band, and would leave the gap if it moved with that edge to HSE06's. The level (0/−1) lies so near the conduction-band bottom that the charge −1 may not be stable. Only the nearest neighbours are listed, so longer bonds may be left out.", "The remaining notes are on the crystal's structure and ground state.", "At its size, the gap in r²SCAN+rVV10 is typically 20 to 40% too narrow, by our tests, and can be under half the real one."]}, "run_times": {"this_property": ["Our DFT code, r²SCAN single point, 2 runs (8 atoms): 5 s (75 k-points) and 12 s (200 k-points) on 4 vCPUs.", "Our DFT code, r²SCAN single point with band energies, 3 runs (8 atoms): from 8 s (5×5×5 k-mesh, bands at 4 k-points) to 23 s (75 k-points, bands at 49 k-points) on 4 vCPUs, summing to 48 s.", "Our DFT code, HSE06 single point with band energies (8 atoms, 75 k-points, bands at 2 k-points): 52 s on 16 vCPUs (AMD EPYC).", "Our DFT code, r²SCAN DFPT Γ-point phonons, permittivity and Born charges with their ground state (8 atoms, 5×5×5 k-mesh, 9×9×9 k-mesh for the density and further k-points of its own for the field's response): 73 s on 16 vCPUs (AMD EPYC).", "pydefect, finite-size charge corrections, 16 runs: 2 to 3 s each on 4 vCPUs (AMD EPYC), summing to 38 s.", "Its runs, timed or not, include those on the perfect crystal, and any on an element, but not those behind its hull of competing phases."]}}